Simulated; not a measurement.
{"material": "amorphous Si₅₁B₃₄Ge₁₅ oxide", "nominal_atomic_percent": {"B": 12.01, "Ge": 5.3, "O": 64.66, "Si": 18.02}, "how_its_cells_were_made": "The learned potential PET-MAD-S 1.6 cooled 6 melts of about 100 atoms (starting temperature 4100 to 4500 K) at 110 to 120 K/ps, with its pressure corrected to DFT's, to 45% of their starting temperature, and then to 300 K in a few ps. VASP, in r²SCAN+rVV10 without spin, then relaxed each glass's atoms and volume at 0 K. Springs kept the hot anions from pairing. So fast a quench leaves more disorder than a real glass has, and the composition may really crystallise or unmix.", "caution": "Some of these results are doubtful; see the notes after them.", "cell": "Number 4 of 6. One cell's values scatter about the glass's.", "atoms_in_the_cell": {"B": 12, "Ge": 5, "O": 64, "Si": 18}, "structure": {"method": "A learned potential's quench, last relaxed in r²SCAN+rVV10 by our DFT code.", "cubic_cell_side_angstrom": 11.204, "positions_angstrom": {"B": [[6.09, 1.08, 5.71], [5.84, 10.64, 1.47], [4.51, 10.78, 6.74], [5.34, 1.04, 3.43], [5.83, 5.79, 7.04], [1.39, 9.04, 1.57], [2.82, 6.23, 2.71], [7.17, 6.57, 0.62], [2.05, 1.95, 7.13], [10.01, 10.94, 7.42], [3.06, 3.09, 9.01], [9.85, 0.43, 4.05]], "Ge": [[3.14, 2.73, 2.86], [3.42, 6.64, 0.08], [4.69, 6.34, 4.74], [0.24, 1.86, 10.8], [10.72, 8.43, 6.8]], "O": [[1.86, 6.06, 10.77], [3.16, 10.56, 6.86], [10.1, 1.94, 9.7], [5.09, 7.98, 5.18], [3.52, 8.04, 7.38], [8.63, 9.8, 10.2], [9.56, 7.28, 10.48], [10.31, 7.76, 3.41], [5.44, 9.79, 6.99], [3.01, 2.14, 8.0], [4.72, 5.48, 6.27], [6.04, 9.86, 9.93], [11.17, 5.38, 4.37], [8.92, 3.45, 6.56], [8.56, 5.88, 4.14], [5.2, 0.3, 2.31], [9.72, 9.86, 6.6], [10.94, 10.73, 8.39], [5.91, 5.54, 3.82], [7.99, 3.36, 8.98], [7.34, 6.76, 1.97], [6.02, 7.1, 7.48], [3.89, 2.85, 10.05], [11.03, 5.24, 9.5], [10.0, 7.16, 5.89], [2.2, 8.46, 0.86], [1.11, 1.75, 6.37], [1.17, 8.85, 6.45], [7.6, 0.93, 9.77], [6.72, 4.8, 7.25], [11.16, 9.49, 10.68], [1.29, 0.58, 10.21], [6.26, 0.74, 4.38], [3.75, 6.62, 1.81], [8.93, 5.73, 8.22], [7.02, 11.01, 0.85], [7.45, 5.35, 0.05], [6.72, 7.6, 11.06], [4.9, 0.79, 6.32], [7.06, 1.69, 6.42], [1.6, 5.7, 2.38], [11.06, 0.92, 3.69], [9.42, 8.97, 1.32], [0.55, 9.63, 2.37], [0.99, 3.42, 11.0], [2.0, 1.52, 2.35], [2.27, 3.77, 3.98], [4.48, 5.29, 10.81], [10.87, 1.31, 1.14], [7.57, 4.16, 2.38], [1.96, 9.53, 8.94], [3.11, 6.33, 4.05], [5.93, 3.22, 0.46], [3.54, 3.63, 1.42], [5.24, 9.45, 1.16], [8.46, 2.86, 0.27], [4.53, 2.13, 3.68], [0.1, 3.41, 2.65], [4.2, 7.94, 10.42], [9.51, 10.35, 3.63], [9.4, 0.93, 7.3], [2.23, 4.18, 8.89], [10.78, 7.68, 8.36], [9.03, 1.25, 4.77]], "Si": [[8.66, 1.86, 6.21], [0.96, 4.57, 3.39], [7.36, 5.6, 3.11], [7.36, 3.9, 0.8], [0.75, 10.38, 9.58], [8.19, 4.36, 7.73], [10.18, 9.2, 2.72], [9.69, 8.84, 10.94], [7.33, 10.72, 10.47], [10.04, 6.47, 9.14], [0.4, 1.81, 2.49], [5.04, 8.22, 6.81], [5.53, 8.68, 10.94], [4.45, 3.76, 0.09], [10.02, 6.52, 4.42], [8.54, 2.24, 9.97], [2.42, 9.22, 7.42], [1.24, 4.75, 10.06]]}}, "density": {"method": "The volume that VASP's r²SCAN+rVV10 gave after the learned potential's quench.", "known_error": "It was 4% from the measured density (root mean square) in 45 oxide glasses and dense films.", "g_per_cm3": 2.39}, "thermal_conductivity": {"method": "Calculated by the harmonic theory of Allen and Feldman, in r²SCAN+rVV10 without spin, by our plane-wave PAW DFT code. That relaxed the cell's atoms again at its volume, to 0.003 eV/Å, and found its force constants by perturbation theory, at 500 eV and Γ. They were interpolated to 4×4×4 wavevectors, with the long-ranged forces of the Born charges. A mode's diffusivity sums its couplings to the others by the heat flux, and we gave that sum's delta function a Gaussian's standard deviation of 1.6 meV, which is four spacings of the lower half of the modes. The modes have Bose–Einstein statistics, and the structure is frozen at every temperature. Anharmonicity, the long free paths of sound waves, any electrons' heat and a film's interfaces are left out.", "known_error": "It usually reads low, and it failed its check on films. For about 55 bulk oxide glasses at room temperature, it gave a median 0.8 of the measured value, and 0.65 to 1.1 for eight in ten. About a quarter of those were measured as diffusivities, which we multiplied by our own heat capacities. For 19 oxide and nitride films the median was 0.8 too, but that range was 0.5 to 1.6, and it predicted the changes between one laboratory's films no better than assuming none. In–Zn and In–Ga–Zn oxides read 0.45 to 0.75, and no oxide of Hf or Zr could be checked. Other temperatures are nearly unchecked, and the cold values can be much lower still, as Si₃N₄'s was at 100 K.", "at_300_k_w_per_m_k": 0.653, "along_x_y_and_z_at_300_k_w_per_m_k": [0.656, 0.784, 0.52], "by_temperature_w_per_m_k": {"100 K": 0.369, "150 K": 0.48, "200 K": 0.555, "250 K": 0.611, "300 K": 0.653, "400 K": 0.714, "500 K": 0.754, "600 K": 0.782}}, "dielectric_response": {"method": "Perturbation theory in r²SCAN+rVV10 by our DFT code, on a shifted 2×2×2 mesh, with the ions' part from the harmonic modes at Γ. One soft mode can dominate that part in a cell.", "known_error": "These weren't themselves checked against measurements. In 356 oxide cells both constants were a median 2% above those of a method in VASP, whose static constant erred by about 25% against measured oxides. That one was 1.6 to 1.8 times too high for five of nine films with much La or Zr, and only 0.4 to 0.6 of the four highest measured constants, those of Nb₂O₅, SrTa₂O₆, LaLuO₃ and a bismuth borate.", "electronic_dielectric_constant": 2.23, "static_dielectric_constant": 4.32, "mean_born_charges_e": {"B": 2.11, "Ge": 3.18, "O": -1.56, "Si": 3.25}}, "notes_on_the_results": {"caution": ["In this cell, as last relaxed in r²SCAN+rVV10 by our DFT code, boron has only two neighbours within 2 Å at 2 of 12 sites. The learned potential's fast quench often leaves such atoms, which a real glass needn't have. In r²SCAN+rVV10, cells with them typically have a harmonic mode at 1,800 to 2,100 cm⁻¹, which cells without them lack."]}, "run_times": ["r²SCAN+rVV10 relaxation, perturbation theory with a field and Allen–Feldman sums in our DFT code (99 atoms): 439 s on 16 vCPUs (AMD EPYC)."]}